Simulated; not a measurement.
{"formula": "Ca2MnO4", "space_group": "Pbam", "property": "band gap", "method": {"name": "HSE06, without phonons or spin–orbit coupling", "program": "dft", "known_error": "In our tests on 44 magnetic insulators of 3d metals, HSE06 missed the measured gap, mostly an edge of absorption, by 0.7 eV on average, and was usually too wide."}, "notes": ["HSE06's band edges were sought on its k-mesh, at points where the ground state's bands lie at or near their edges, and where its own levels pointed to a narrower gap. So a place that symmetry doesn't fix is usually taken from those bands, and is only rough.", "Excitations within a partly filled d shell can absorb light far below this gap.", "Coordinates of k are in the reciprocal axes of the conventional cell.", "The remaining notes are on the crystal's structure and ground state.", "r²SCAN+U can choose the wrong magnetic order, or give one to a crystal that really has none."], "caution": "The crystal's structure or ground state is in some doubt; see the notes after the results.", "structure": {"cell": {"a": 5.672, "b": 9.327, "c": 3.109}, "sites": [["Ca", "4g", 0.0799, 0.3177, 0], ["Mn", "2b", 0, 0, 0.5], ["O", "4g", 0.2098, 0.0489, 0], ["O", "4h", 0.1254, 0.8141, 0.5]], "relaxed_in": "r²SCAN+U (U = 1.7 eV on Mn)", "starting_structure": "a calculated one from the Open Quantum Materials Database"}, "values": {"band_gap_eV": 2.8, "gap_type": "indirect", "valence_top_at": "Γ", "conduction_bottom_at": "near k = (0.5, 0, 0.31)", "least_direct_gap_eV": 3.27, "least_direct_gap_at": "near k = (0.5, 0.47, 0.27)", "sizes_of_the_largest_moments_within_atomic_spheres_μB": {"Mn": 2.71}}, "measured": ["Measured on Ca2MnO4 (K2NiF4 type): ordered moment 2 μB (for Mn, neutron diffraction)."], "ground_state": {"method": "r²SCAN+U", "program": "dft", "energy_above_hull_meV_per_atom": 46, "band_gap_eV": 1.75, "magnetic_order": "antiferromagnetic"}, "notes_on_the_results": {"notes": ["The remaining notes are on the crystal's structure and ground state.", "The crystal lies 46 meV per atom above another structure of this formula, one from the Materials Project in space group I4_1/acd."]}, "run_times": {"this_property": ["HSE06 single point with band energies (14 atoms, 48 k-points, bands at 3 k-points, spin-polarised): 31 s on 16 vCPUs (AMD EPYC)."]}}